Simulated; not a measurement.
{"formula": "Ge4Te3Se", "space_group": "P2/c", "property": "Seebeck coefficient against doping and temperature", "of": {"carriers": "electrons"}, "method": {"name": "Boltzmann equation at a constant relaxation time, on HSE06's bands with spin–orbit coupling, as our own script fitted them to its levels and r²SCAN's", "program": "The DFT code and BoltzTraP2 26.3.1", "known_error": "In our tests on 16 doped crystals with gaps under 1 eV in r²SCAN, it missed 66 measured coefficients by 20 μV/K in the median, and nine in ten by under 70."}, "notes": ["BoltzTraP2 interpolated the bands from 809 k-points that symmetry leaves distinct, and misses further points near the edges by about 14 meV.", "The undoped values hang on the gap, and the coefficient above all on the assumption that electrons and holes have the same relaxation time. At 300 K they hold only for a perfect crystal, since a real one's defects can outnumber so few carriers. At 300 K the coefficient can be tens of μV/K off, since the sums count no state over 18 kT from the Fermi level.", "Each mass is that of one parabolic band with as many electrons and the same conductivity or Seebeck coefficient. Those are of the electrons alone, and count the undoped crystal's own among them.", "The values without an axis are for grains of all orientations side by side. In so low a symmetry the axes are the conductivity's principal ones, which are found anew at each doping and temperature.", "While one sign of carrier conducts, the coefficient depends on how the relaxation time changes with energy, and not on its length. The second set of values has scattering in proportion to the density of states, which in doped crystals missed measurements by more, nearly always falling short, and sometimes had the wrong sign.", "Doping only moves the Fermi level in the static crystal's bands, which is crude at 10²¹ per cm³. Phonon drag and polarons are left out, and whether the crystal can be so doped or so heated isn't calculated."], "caution": "Some of these results are doubtful; see the notes after them.", "structure": {"cell": {"a": 7.178, "b": 8.523, "c": 7.197, "beta": 109.95}, "sites": [["Ge", "4g", 0.2473, 0.1483, 0.4917], ["Ge", "4g", 0.2679, 0.3413, 0.0157], ["Te", "2e", 0, 0.3722, 0.25], ["Te", "2e", 0, 0.8774, 0.25], ["Te", "2f", 0.5, 0.6231, 0.25], ["Se", "2f", 0.5, 0.1377, 0.25]], "relaxed_in": "r²SCAN+rVV10", "starting_structure": "a calculated one from the Alexandria database"}, "values": {"seebeck_coefficient_microvolt_per_K": null}, "ground_state": {"method": "r²SCAN+rVV10", "program": "dft", "energy_above_hull_meV_per_atom": 60, "magnetic_order": "none"}, "notes_on_the_results": {"notes": ["The interpolation misses further points near the edges by about 14 meV, which is more than our check allows. So the figures are only a guide, and aren't counted as this crystal's values.", "The bands are r²SCAN's, corrected by a fit to HSE06's own levels at 48 k-points. Near the edges the fit misses a point that is left out of it by about 11 meV, on average.", "The bands have a gap of 0.56 eV, against a gap of 0.31 eV in r²SCAN with spin–orbit coupling. HSE06 was made self-consistent on a thin k-mesh, which can widen a narrow gap by about 0.05 eV.", "Within 0.3 eV of their bottom, the conduction bands have minima at Γ (one valley), at a point near k = (0.4, 0.02, −0.48) (2 valleys, 0.03 eV higher), at a point near k = (0.17, 0, −0.12) (2 valleys, 0.13 eV higher), at a point near k = (0.45, 0.04, −0.4) (2 valleys, 0.17 eV higher) and further off at other points. Here k is in the reciprocal axes of the conventional cell. Near the conduction band's bottom the fit misses one of HSE06's own levels by 34 meV, so a valley there may be only the fit's, and the electrons' masses and coefficients may be well off. Valleys with a barrier of under 15 meV between them count as one.", "The undoped crystal's own electrons and holes change the coefficient by 10 μV/K or more up to 10¹⁸ per cm³ at 600 K and up to 10¹⁹ at 900 K, and the second set's often at heavier doping and lower temperature too. Those values, of which some even have their sign reversed, hang on the gap, and on giving electrons and holes the same relaxation time.", "The highest power factor is sought among the dopings of 10¹⁷ to 10²¹ per cm³ that give the coefficient the carriers' own sign, and leave the Fermi level within 0.5 eV of the gap. At 300, 600 and 900 K it is still rising at one of those limits. At 300 K its coefficient is under 100 μV/K in size, so the carriers' own conduction of heat would leave a poor thermoelectric.", "The remaining notes are on the crystal's structure and ground state.", "In r²SCAN+rVV10, a gap as narrow as this crystal's is often half the real one, or less."]}, "run_times": {"this_property": ["r²SCAN single point, 2 runs (16 atoms): 7 s (24 k-points) and 43 s (120 k-points) on 4 vCPUs.", "r²SCAN single point with band energies, 3 runs (16 atoms, 60 k-points): from 15 s (bands at 120 k-points) to 60 s (bands at 101 k-points) on 16 vCPUs, summing to 1.9 min.", "r²SCAN single point with band energies (16 atoms, 60 k-points, bands at 55 k-points): 3 s on one H100 GPU.", "r²SCAN single point with band energies (16 atoms, 60 k-points, bands at 25 k-points): 30 s on 4 vCPUs (Intel Xeon 6975P-C).", "r²SCAN+SOC single point with band energies, 21 runs (16 atoms, 48 k-points): from 29 s (bands at 6 k-points) to 90 s (bands at 54 k-points) on 16 vCPUs (AMD EPYC), summing to 23 min.", "Gaussian-process model of a hybrid's correction to the bands, 4 runs: 5 to 6 s each on 4 vCPUs (AMD EPYC), summing to 21 s.", "HSE06+SOC single point with band energies, 6 runs (16 atoms, 8 k-points, light settings): from 2.1 min (bands at 6 k-points) to 3.3 min (bands at 9 k-points) on 32 vCPUs, summing to 15 min.", "BoltzTraP2, band interpolation and Boltzmann transport (16 atoms, 16 bands, 809 irreducible k-points): 33 s on 4 vCPUs (AMD EPYC).", "BoltzTraP2, band interpolation and search for valleys (16 atoms, 16 bands, 809 irreducible k-points): 27 s on 4 vCPUs (AMD EPYC).", "Together these used 15 vCPU-hours and 3 s of an H100."]}}